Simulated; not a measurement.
{"formula": "BaNi5P2", "space_group": "Immm", "property": "relaxed structure and formation energy", "method": {"name": "r²SCAN", "program": "dft", "known_error": "On compounds other than oxides and halides in our tests, it missed measured formation enthalpies by 0.06 eV per atom and volumes by 1.6% on average. Its competing phases and elements may have used any of our builds. Put on one zero, their energies agreed within 0.13 meV per atom in nine of ten, but about one magnetic run in fifty ended in another state."}, "notes": ["A learned potential took the relaxation's first steps, and DFT finished it. No distortion of lower symmetry was looked for, except any that an order of spins or orbitals brings, so the crystal may be unstable against one.", "The hull is built from a list of measured and predicted phases of these elements, in the same method. Most of those were relaxed by a learned potential and then loosely by DFT, which in a few left the potential's cell as it was.", "In our tests the cohesive energies of 22 transition metals missed by 0.4 eV per atom on average, and a compound carries its elements' errors in proportion.", "The states at the Fermi level are averaged over about 0.1 eV.", "A label such as Ni1 counts that element's sites, in the structure's order.", "The formation energy is relative to bcc Ba, ferromagnetic fcc Ni and black P (measured enthalpies usually start from red P or else from white P, which lies higher).", "Our list of phases has no other structure of this formula, so none was compared."], "values": {"formation_energy_eV_per_atom": -0.505, "energy_above_hull_meV_per_atom": 116, "cohesive_energy_eV_per_atom": 4.51, "band_gap_eV": 0.0, "states_at_fermi_level_per_eV_per_atom": 0.7, "unenhanced_sommerfeld_coefficient_mJ_per_K2_per_mol_of_atoms": 1.65, "density_g_per_cm3": 7.0, "volume_Å3_per_atom": 14.61, "magnetic_order": "none", "dimensions_of_bonding": 3, "is_polar": false, "nearest_neighbours_Å": {"Ni–P": 2.19, "Ba–Ni": 3.23}, "neighbours": {"Ba": "14 Ni (2 at 3.23, 8 at 3.24 and 4 at 3.36 Å), 4 P at 3.25 Å and 2 Ba at 3.73 Å [4 more P at 3.90 Å]", "Ni1": "2 P at 2.19 Å (180° apart), 8 Ni at 2.79 Å and 2 Ba at 3.23 Å", "Ni2": "3 P (1 at 2.25 and 2 at 2.27 Å), 5 Ni (1 at 2.39, 2 at 2.50 and 2 at 2.79 Å) and 3 Ba (2 at 3.24 and 1 at 3.36 Å)", "P": "7 Ni (1 at 2.19, 2 at 2.25 and 4 at 2.27 Å) and 2 Ba at 3.25 Å"}, "lowest_mixture_of_other_formulas": [{"formula": "BaNi9P5", "space_group": "P6_3/mmc", "share_of_atoms": 0.469, "formation_energy_eV_per_atom": -0.716, "structure_is_from": "the Materials Project"}, {"formula": "BaNiP", "space_group": "Cmce", "share_of_atoms": 0.281, "formation_energy_eV_per_atom": -1.016, "structure_is_by_analogy": true}, {"formula": "Ni", "share_of_atoms": 0.25}], "energy_above_that_mixture_meV_per_atom": 116}, "structure": {"cell": {"a": 3.728, "b": 6.467, "c": 9.697}, "sites": [["Ba", "2a", 0, 0, 0], ["Ni", "2d", 0.5, 0, 0.5], ["Ni", "8l", 0, 0.1851, 0.3242], ["P", "4j", 0.5, 0, 0.2743]], "relaxed_in": "r²SCAN", "before_relaxation": {"source": "a calculated one from the Alexandria database", "space_group": "Immm", "cell": {"a": 3.769, "b": 6.521, "c": 9.726}, "sites": [["Ba", "2a", 0, 0, 0], ["Ni", "2d", 0.5, 0, 0.5], ["Ni", "8l", 0, 0.1855, 0.3265], ["P", "4j", 0.5, 0, 0.2734]]}}, "notes_on_the_results": {"notes": ["Through its 4 P, Ba shares edges with 2 Ba and 4 Ni, and corners with 20 Ni. Through its 2 P, Ni1 shares corners with 4 Ba and 12 Ni (Ni–P–Ni 78 to 115°). Through its 3 P, Ni2 shares edges with 1 Ba and 3 Ni, and corners with 4 Ba and 12 Ni (Ni–P–Ni 78 to 155°).", "No lower state came from starting with parallel or opposed spins. The first, coarse run had moments, which died in the relaxation."]}, "run_times": {"relaxation_and_ground_state": ["The learned potential PET-OMat, first guess at the structure, which DFT may not use (8 atoms): 11 s on 4 vCPUs (AMD EPYC).", "r²SCAN single point, 9 runs (8 atoms): from 9 s (288 k-points, light settings) to 29 s (288 k-points, spin-polarised, light settings) on 4 vCPUs, summing to 2.6 min.", "r²SCAN single point, 2 runs (16 atoms, 144 k-points, spin-polarised, light settings): 9 to 11 s each on 16 vCPUs.", "r²SCAN relaxation, 2 runs (8 atoms, 320 k-points, spin-polarised, 6 steps): 10 s each on 16 vCPUs (AMD EPYC).", "r²SCAN single point with band energies (8 atoms, 384 k-points, bands at 302 k-points): 13 s on 16 vCPUs (AMD EPYC).", "Together these used 25 vCPU-minutes."]}}